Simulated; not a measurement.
{"formula": "In6Sn8S19", "space_group": "P1", "property": "relaxed structure and formation energy", "method": {"name": "r²SCAN", "program": "dft", "known_error": "On compounds other than oxides and halides in our tests, it missed measured formation enthalpies by 0.06 eV per atom and volumes by 1.6% on average. Its competing phases and elements may have used any of our builds. Put on one zero, their energies agreed within 0.13 meV per atom in nine of ten, but about one magnetic run in fifty ended in another state."}, "notes": ["The values with spin–orbit coupling rest on a further run, with no atom moved. All the others leave it out.", "The hull is built from a list of measured and predicted phases of these elements, in the same method. Most of those were relaxed by a learned potential and then loosely by DFT, which in a few left the potential's cell as it was.", "A label such as In1 counts that element's sites, in the structure's order.", "Our list of phases has no other structure of this formula, so none was compared.", "The relaxed crystal is itself among the listed phases, one from the Materials Project."], "caution": "Some of these results are doubtful; see the notes after them.", "values": {"formation_energy_eV_per_atom": -0.594, "energy_above_hull_meV_per_atom": 22, "cohesive_energy_eV_per_atom": 3.52, "band_gap_eV": 0.63, "gap_is_direct": false, "least_direct_gap_eV": 0.66, "density_g_per_cm3": 4.89, "volume_Å3_per_atom": 23.15, "magnetic_order": "none", "formation_energy_with_spin_orbit_eV_per_atom": -0.588, "band_gap_with_spin_orbit_eV": 0.63, "least_direct_gap_with_spin_orbit_eV": 0.66, "dimensions_of_bonding": 3, "is_polar": true, "nearest_neighbours_Å": {"Sn–S": 2.5, "In–S": 2.53}, "neighbours": {"In1, In2, In3, In4, In5 and In6": "6 S at 2.53 to 2.83 Å [InS₆ octahedron, uneven bonds, angles 85 to 99°]", "Sn1": "6 S at 2.73 to 3.27 Å [1 more S at 3.43 Å]", "Sn2 and Sn5": "6 S (3 at 2.62 to 2.80 and 3 at 3.18 to 3.33 Å) [more S from 3.58 Å]", "Sn3": "5 S (3 at 2.70 to 2.74 and 2 at 3.11 to 3.17 Å) [2 more S at 3.45 to 3.54 Å]", "Sn4": "5 S (1 at 2.70, 2 at 2.72 and 2 at 3.21 Å) [3 more S at 3.46 to 3.56 Å]", "Sn6": "7 S (3 at 2.67 to 2.72 and 4 at 3.20 to 3.42 Å) [1 more S at 3.63 Å]", "Sn7 and Sn8": "6 S at 2.50 to 2.68 Å [SnS₆ octahedron, angles 84 to 96°]", "S1, S6 and S19": "5 Sn (3 at 2.60 to 2.74 and 2 at 3.18 to 3.30 Å)", "S2 and S18": "3 In at 2.56 to 2.64 Å and 2 Sn at 3.11 to 3.21 Å", "S3": "3 In (1 at 2.53, 1 at 2.60 and 1 at 2.61 Å)", "S4": "1 In at 2.63 Å and 4 Sn (3 at 2.67 to 2.76 and 1 at 3.33 Å)", "S5 and S8": "1 In at 2.58 to 2.63 Å and 2 Sn at 2.58 to 2.60 Å", "S7": "2 Sn at 2.65 and 2.68 Å and 2 In at 2.68 and 2.69 Å", "S9 and S11": "2 In at 2.56 to 2.61 Å and 2 Sn at 2.70 to 2.80 Å", "S10": "6 In at 2.73 to 2.83 Å", "S12 and S15": "1 Sn at 2.50 to 2.53 Å and 2 In at 2.58 to 2.64 Å", "S13": "1 Sn at 2.62 Å and 3 In (1 at 2.66, 1 at 2.68 and 1 at 2.70 Å)", "S14": "2 In at 2.64 and 2.71 Å and 3 Sn (1 at 2.69, 1 at 2.92 and 1 at 3.12 Å)", "S16": "5 Sn at 2.57 to 3.21 Å", "S17": "3 In (1 at 2.56 and 2 at 2.61 Å) and 1 Sn at 3.27 Å"}, "shortest_distances_of_other_pairs_Å": {"Sn–Sn": 3.63, "In–Sn": 3.69, "In–In": 3.85}, "lowest_mixture_of_other_formulas": [{"formula": "In2S3", "space_group": "I4_1/amd", "share_of_atoms": 0.455, "formation_energy_eV_per_atom": -0.767, "structure_is_from": "the Materials Project"}, {"formula": "Sn2S3", "space_group": "Pnma", "share_of_atoms": 0.303, "formation_energy_eV_per_atom": -0.491, "structure_is_from": "the Materials Project"}, {"formula": "SnS", "space_group": "Pnma", "share_of_atoms": 0.242, "formation_energy_eV_per_atom": -0.488, "structure_is_from": "the Materials Project"}], "energy_above_that_mixture_meV_per_atom": 22}, "structure": {"cell": {"a": 3.847, "b": 14.985, "c": 15.052, "alpha": 62.83, "beta": 83.24, "gamma": 82.57}, "sites": [["In", "1a", 0, 0, 0], ["In", "1a", 0.0483, 0.7154, 0.2246], ["In", "1a", 0.2321, 0.2015, 0.3478], ["In", "1a", 0.2779, 0.7511, 0.7063], ["In", "1a", 0.422, 0.9365, 0.2467], ["In", "1a", 0.6258, 0.7792, 0.9765], ["Sn", "1a", 0.3106, 0.2611, 0.0542], ["Sn", "1a", 0.3547, 0.3155, 0.7573], ["Sn", "1a", 0.4743, 0.6398, 0.4863], ["Sn", "1a", 0.5797, 0.0835, 0.7337], ["Sn", "1a", 0.7076, 0.4021, 0.4761], ["Sn", "1a", 0.7084, 0.4535, 0.1864], ["Sn", "1a", 0.7626, 0.9666, 0.5192], ["Sn", "1a", 0.8076, 0.5136, 0.8762], ["S", "1a", 0.0383, 0.2271, 0.6719], ["S", "1a", 0.0982, 0.9101, 0.8869], ["S", "1a", 0.1364, 0.6632, 0.085], ["S", "1a", 0.1677, 0.3868, 0.3275], ["S", "1a", 0.2154, 0.9433, 0.644], ["S", "1a", 0.2672, 0.4613, 0.0087], ["S", "1a", 0.3108, 0.0074, 0.3828], ["S", "1a", 0.3468, 0.5592, 0.7475], ["S", "1a", 0.4812, 0.1183, 0.8974], ["S", "1a", 0.5229, 0.8603, 0.111], ["S", "1a", 0.5657, 0.5991, 0.3274], ["S", "1a", 0.6939, 0.1511, 0.4776], ["S", "1a", 0.7328, 0.7018, 0.8451], ["S", "1a", 0.7786, 0.2632, 0.2089], ["S", "1a", 0.8265, 0.7804, 0.5764], ["S", "1a", 0.8728, 0.3306, 0.9016], ["S", "1a", 0.9109, 0.0547, 0.1401], ["S", "1a", 0.9484, 0.8056, 0.3358], ["S", "1a", 1.0098, 0.4948, 0.5538]], "relaxed_in": "r²SCAN", "before_relaxation": {"source": "a calculated one from the Materials Project", "space_group": "P1", "cell": {"a": 3.865, "b": 15.065, "c": 15.096, "alpha": 62.5, "beta": 83.31, "gamma": 82.84}, "sites": [["In", "1a", 0, 0, 0], ["In", "1a", 0.0281, 0.7088, 0.2318], ["In", "1a", 0.2233, 0.2, 0.3504], ["In", "1a", 0.2706, 0.747, 0.7108], ["In", "1a", 0.4094, 0.9313, 0.2512], ["In", "1a", 0.6192, 0.7762, 0.9809], ["Sn", "1a", 0.3399, 0.2533, 0.055], ["Sn", "1a", 0.3696, 0.325, 0.7483], ["Sn", "1a", 0.4369, 0.6308, 0.4963], ["Sn", "1a", 0.5895, 0.0808, 0.7336], ["Sn", "1a", 0.6582, 0.387, 0.4829], ["Sn", "1a", 0.6854, 0.452, 0.1859], ["Sn", "1a", 0.7571, 0.9631, 0.5223], ["Sn", "1a", 0.8044, 0.5086, 0.8805], ["S", "1a", 0.0495, 0.2269, 0.6662], ["S", "1a", 0.0961, 0.9069, 0.8888], ["S", "1a", 0.1255, 0.6568, 0.0907], ["S", "1a", 0.1471, 0.3845, 0.3318], ["S", "1a", 0.211, 0.9402, 0.6486], ["S", "1a", 0.2665, 0.4541, 0.0147], ["S", "1a", 0.3003, 0.0051, 0.3858], ["S", "1a", 0.3422, 0.5541, 0.7506], ["S", "1a", 0.4866, 0.1173, 0.8964], ["S", "1a", 0.5132, 0.8559, 0.1154], ["S", "1a", 0.5405, 0.5923, 0.3365], ["S", "1a", 0.6872, 0.1488, 0.4819], ["S", "1a", 0.7295, 0.697, 0.8495], ["S", "1a", 0.7638, 0.2603, 0.2104], ["S", "1a", 0.8168, 0.7757, 0.5801], ["S", "1a", 0.8786, 0.3274, 0.8999], ["S", "1a", 0.9018, 0.0525, 0.1428], ["S", "1a", 0.9327, 0.8001, 0.3428], ["S", "1a", 0.9787, 0.4827, 0.5652]]}}, "notes_on_the_results": {"notes": ["DFT reaches this structure both by itself and after a learned potential has taken the relaxation's first steps. No distortion of lower symmetry was looked for, except any that an order of spins or orbitals brings, so the crystal may be unstable against one.", "With a gap as narrow as this crystal's, r²SCAN can put the wrong valley lowest, as it does in Ge.", "Through its 6 S, each In shares edges with 2 to 7 In and 1 to 5 Sn, and corners with 1 to 3 In (In–S–In 120 to 179°) and 0 to 6 Sn. Through its 5 to 7 S, each Sn shares faces with 0 to 2 Sn, edges with 0 to 4 In and 2 to 7 Sn, and corners with 1 to 5 In and 0 to 8 Sn.", "The formation energy is relative to tetragonal In, grey Sn and orthorhombic S₈.", "No moments survive from a start with parallel spins.", "The band gap is indirect, from a point near k = (−0.02, 0.34, 0.21) to a point near k = (0, 0.17, −0.06). At their nearest, the two edges' k-points lie 0.12 Å⁻¹ apart. The least direct gap lies at Γ. Here k is in the reciprocal axes of the conventional cell.", "At its size, the gap in r²SCAN is typically 20 to 40% too narrow, by our tests, and can be under half the real one."]}, "run_times": {"relaxation_and_ground_state": ["The learned potential PET-MAD, first guess at the structure, which DFT may not use (33 atoms): 11 s on 4 vCPUs (AMD EPYC).", "r²SCAN single point, 4 runs (33 atoms): from 19 s (20 k-points) to 57 s (20 k-points, spin-polarised) on 16 vCPUs (AMD EPYC), summing to 2.5 min.", "r²SCAN relaxation, 2 runs (33 atoms): 33 s (28 k-points, 8 steps) and 42 s (20 k-points, 7 steps) on 16 vCPUs (AMD EPYC).", "r²SCAN single point with band energies, 4 runs (33 atoms, 32 k-points): from 34 s (bands at 15 k-points) to 2.0 min (bands at 131 k-points) on 16 vCPUs (AMD EPYC), summing to 4.2 min.", "r²SCAN+SOC single point with band energies (33 atoms, 20 k-points, bands at 13 k-points): 64 s on 16 vCPUs (AMD EPYC).", "Together these used 2.4 vCPU-hours."]}}